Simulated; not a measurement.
{"formula": "Sc4Ti3O12", "space_group": "P1", "property": "band gap", "method": {"name": "HSE06, without phonons or spin–orbit coupling, but for the values that name the coupling", "program": "dft", "known_error": "In our tests on 35 oxides of early transition metals to which it gave over 4 eV, HSE06's gap was always wider than the measured one, mostly an edge of absorption, by 1.0 eV on average."}, "notes": ["HSE06's band edges were sought on its k-mesh, at points where the ground state's bands lie at or near their edges, and where its own levels pointed to a narrower gap. So a place that symmetry doesn't fix is usually taken from those bands, and is only rough.", "Coordinates of k are in the reciprocal axes of the conventional cell."], "structure": {"cell": {"a": 5.9, "b": 5.964, "c": 6.047, "alpha": 99.46, "beta": 99.46, "gamma": 99.24}, "sites": [["Sc", "1a", 0, 0, 0], ["Sc", "1a", 0.0886, 0.558, 0.2517], ["Sc", "1a", 0.5379, 0.2987, 0.1929], ["Sc", "1a", 0.6966, 0.8259, 0.48], ["Ti", "1a", 0.2371, 0.0823, 0.5354], ["Ti", "1a", 0.3799, 0.6952, 0.8723], ["Ti", "1a", 0.7578, 0.3969, 0.7301], ["O", "1a", 0.0672, 0.5952, 0.8982], ["O", "1a", 0.2058, 0.2609, 0.2992], ["O", "1a", 0.3013, 0.7736, 0.5581], ["O", "1a", 0.3523, 0.9964, 0.9845], ["O", "1a", 0.4299, 0.3696, 0.7609], ["O", "1a", 0.4641, 0.6295, 0.1806], ["O", "1a", 0.5732, 0.1259, 0.4758], ["O", "1a", 0.7017, 0.7489, 0.8107], ["O", "1a", 0.8083, 0.2816, 0.0219], ["O", "1a", 0.8169, 0.5036, 0.4576], ["O", "1a", 0.967, 0.869, 0.2859], ["O", "1a", 0.9871, 0.1099, 0.6848]], "relaxed_in": "r²SCAN", "starting_structure": "a calculated one from the Alexandria database"}, "values": {"band_gap_eV": 4.56, "gap_type": "indirect", "valence_top_at": "Γ", "conduction_bottom_at": "zone-boundary point k = (0.5, 0, 0)", "least_direct_gap_eV": 4.68, "least_direct_gap_at": "near k = (0.38, −0.28, 0)", "band_gap_with_spin_orbit_eV": 4.56}, "ground_state": {"method": "r²SCAN", "program": "dft", "energy_above_hull_meV_per_atom": 16, "band_gap_eV": 3.31, "magnetic_order": "none"}, "notes_on_the_results": {"notes": ["Spin–orbit coupling doesn't change the gap in r²SCAN on this structure, and so is taken not to change HSE06's."]}, "run_times": {"this_property": ["HSE06 single point with band energies (19 atoms, 36 k-points, bands at 6 k-points): 81 s on 16 vCPUs (AMD EPYC).", "r²SCAN+SOC single point with band energies (19 atoms, 48 k-points, with a search for the band edges): 4.9 min on 16 vCPUs (AMD EPYC).", "Together these used 1.7 vCPU-hours.", "Of these, the runs added for a study of the band edges with spin–orbit coupling used 79 vCPU-minutes."]}}